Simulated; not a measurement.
{"formula": "BaSr2TcO6", "space_group": "Pc", "property": "band gap", "method": {"name": "HSE06, without phonons or spin–orbit coupling", "program": "dft", "known_error": "In our one test on a magnet of a 4d or 5d metal HSE06's gap was about 2 eV wider than the measured one, and in 44 magnetic insulators of 3d metals it missed by 0.7 eV on average."}, "notes": ["The least direct gap is taken within one spin.", "An atomic sphere holds only a third to three quarters of a 4d or 5d ion's spin.", "Coordinates of k are in the reciprocal axes of the conventional cell.", "The remaining notes are on the crystal's structure and ground state.", "Without a U, r²SCAN can turn an insulating oxide or halide with moments into a metal.", "r²SCAN can give a metal moments that are too large, or that the real one lacks, and can choose the wrong order."], "caution": "Some of these results are doubtful; see the notes after them.", "structure": {"cell": {"a": 5.937, "b": 6.026, "c": 10.253, "beta": 124.43}, "sites": [["Ba", "2a", 0, 0.2275, 0], ["Sr", "2a", 0.2547, 0.2389, 0.7505], ["Sr", "2a", 0.5177, 0.304, 0.5032], ["Tc", "2a", 0.7569, 0.2489, 0.2535], ["O", "2a", 0.0706, 0.2275, 0.4711], ["O", "2a", 0.4691, 0.2811, 0.0322], ["O", "2a", 0.54, 0.0813, 0.2972], ["O", "2a", 0.6062, 0.4938, 0.7978], ["O", "2a", 0.8682, 0.017, 0.7003], ["O", "2a", 0.9714, 0.4441, 0.2219]], "relaxed_in": "r²SCAN", "starting_structure": "a calculated one from the Open Quantum Materials Database"}, "values": {"band_gap_eV": 1.15, "gap_type": "indirect", "valence_top_at": "zone-boundary point k = (0.5, 0, 0)", "conduction_bottom_at": "Γ", "least_direct_gap_eV": 1.23, "least_direct_gap_at": "Γ", "sizes_of_the_largest_moments_within_atomic_spheres_μB": {"Tc": 0.54}}, "ground_state": {"method": "r²SCAN", "program": "dft", "energy_above_hull_meV_per_atom": 19, "band_gap_eV": 0.0, "magnetic_order": "ferromagnetic", "kind_of_order_is_decided_in_this_method": false}, "notes_on_the_results": {"notes": ["Both edges belong to the majority spin.", "HSE06 can hold up moments and open a false gap in a compound of a 4d or 5d metal that is really a metal, as many ruthenates and molybdates are.", "The structure was relaxed as a metal's, since r²SCAN leaves it no gap.", "The remaining notes are on the crystal's structure and ground state.", "The magnetic order is undecided, since the lowest states are too close to rank with confidence.", "The gap depends on the order: in r²SCAN and on the same k-points, another state, with opposed spins and no net moment, has a gap of 0.20 eV."]}, "run_times": {"this_property": ["HSE06 single point with band energies, 2 runs (20 atoms, 60 k-points, spin-polarised): 3.6 min (bands at 5 k-points) and 4.7 min (bands at 10 k-points) on 16 vCPUs (Intel Xeon)."]}}